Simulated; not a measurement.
{"formula": "BaRhGe2", "space_group": "Cmcm", "property": "relaxed structure and formation energy", "method": {"name": "r²SCAN", "program": "dft", "known_error": "On alloys and other crystals with few anions or none in our tests, it missed measured formation enthalpies by 0.05 eV per atom and volumes by 1.5% on average. Its competing phases and elements may have used any of our builds. Put on one zero, their energies agreed within 0.13 meV per atom in nine of ten, but about one magnetic run in fifty ended in another state."}, "notes": ["A learned potential took the relaxation's first steps, and DFT finished it. No distortion of lower symmetry was looked for, except any that an order of spins or orbitals brings, so the crystal may be unstable against one.", "The hull is built from a list of measured and predicted phases of these elements, in the same method. Most of those were relaxed by a learned potential and then loosely by DFT, which in a few left the potential's cell as it was.", "In our tests the cohesive energies of 22 transition metals missed by 0.4 eV per atom on average, and a compound carries its elements' errors in proportion.", "The states at the Fermi level are averaged over about 0.1 eV.", "A label such as Ge1 counts that element's sites, in the structure's order.", "The formation energy is relative to bcc Ba, fcc Rh and diamond Ge.", "Our list of phases has no other structure of this formula, so none was compared."], "values": {"formation_energy_eV_per_atom": -0.637, "energy_above_hull_meV_per_atom": 114, "cohesive_energy_eV_per_atom": 4.45, "band_gap_eV": 0.0, "states_at_fermi_level_per_eV_per_atom": 0.51, "unenhanced_sommerfeld_coefficient_mJ_per_K2_per_mol_of_atoms": 1.19, "density_g_per_cm3": 7.01, "volume_Å3_per_atom": 22.83, "magnetic_order": "none", "dimensions_of_bonding": 3, "is_polar": false, "nearest_neighbours_Å": {"Rh–Ge": 2.48, "Ba–Ge": 3.35}, "neighbours": {"Ba": "10 Ge at 3.35 to 3.54 Å and 4 Rh at 3.50 Å", "Rh": "5 Ge (2 at 2.48, 1 at 2.52 and 2 at 2.63 Å) and 4 Ba at 3.50 Å", "Ge1": "1 Rh at 2.52 Å, 2 Ge at 2.65 Å and 6 Ba (4 at 3.40 and 2 at 3.54 Å)", "Ge2": "4 Rh (2 at 2.48 and 2 at 2.63 Å), 4 Ge at 3.21 Å and 4 Ba (2 at 3.35 and 2 at 3.51 Å)"}, "shortest_distances_of_other_pairs_Å": {"Rh–Rh": 3.98}, "lowest_mixture_of_other_formulas": [{"formula": "BaRh2Ge2", "space_group": "I4/mmm", "share_of_atoms": 0.625, "formation_energy_eV_per_atom": -0.824, "structure_is_from": "the Materials Project"}, {"formula": "BaGe2", "space_group": "Pnma", "share_of_atoms": 0.375, "formation_energy_eV_per_atom": -0.631, "structure_is_from": "the Materials Project"}], "energy_above_that_mixture_meV_per_atom": 114}, "structure": {"cell": {"a": 4.733, "b": 17.793, "c": 4.337}, "sites": [["Ba", "4c", 0, 0.1055, 0.25], ["Rh", "4c", 0, 0.3161, 0.25], ["Ge", "4c", 0, 0.4574, 0.25], ["Ge", "4c", 0, 0.7513, 0.25]], "relaxed_in": "r²SCAN", "before_relaxation": {"source": "a guess, made by putting other elements into a known structure and scaling its cell", "space_group": "Cmcm", "cell": {"a": 4.654, "b": 18.043, "c": 4.467}, "sites": [["Ba", "4c", 0, 0.1058, 0.25], ["Rh", "4c", 0, 0.3181, 0.25], ["Ge", "4c", 0, 0.4586, 0.25], ["Ge", "4c", 0, 0.7512, 0.25]]}}, "notes_on_the_results": {"notes": ["No lower state came from starting with parallel or opposed spins."]}, "run_times": {"relaxation_and_ground_state": ["The learned potential PET-MAD, first guess at the structure, which DFT may not use (8 atoms): 13 s on 4 vCPUs (AMD EPYC).", "r²SCAN single point, 7 runs (8 atoms): from 9 s (48 k-points, spin-polarised) to 20 s (160 k-points, spin-polarised, light settings) on 4 vCPUs (AMD EPYC), summing to 95 s.", "r²SCAN single point, 4 runs (16 atoms, spin-polarised, light settings): from 12 s (80 k-points) to 15 s (98 k-points) on 16 vCPUs (AMD EPYC), summing to 52 s.", "r²SCAN relaxation (8 atoms, 280 k-points, 6 steps): 8 s on 16 vCPUs (AMD EPYC).", "r²SCAN single point with band energies (8 atoms, 280 k-points, bands at 238 k-points): 11 s on 16 vCPUs (AMD EPYC).", "Together these used 26 vCPU-minutes."]}}